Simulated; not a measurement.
{"formula": "K2HfTe3O12", "space_group": "R-3m", "property": "relaxed structure and formation energy", "method": {"name": "r²SCAN", "program": "our DFT code", "known_error": "On oxides and halides in our tests, it missed measured formation enthalpies by 0.07 eV per atom and volumes by 1% on average. Its competing phases and elements may have used any of our builds. Put on one zero, their energies agreed within 0.13 meV per atom in nine of ten, but about one magnetic run in fifty ended in another state."}, "notes": ["A learned potential took the relaxation's first steps, and DFT finished it. No distortion of lower symmetry was looked for, except any that an order of spins or orbitals brings, so the crystal may be unstable against one.", "The values with spin–orbit coupling rest on a further run, with no atom moved. All the others leave it out. In our tests on six compounds, our DFT code and VASP differed by 0.01 eV per atom on average in the coupling's effect on the formation energy.", "The hull is built from a list of measured and predicted phases of these elements, in the same method. Most of those were relaxed by a learned potential and then loosely by DFT, which in a few left the potential's cell as it was.", "In our tests the cohesive energies of 22 transition metals missed by 0.4 eV per atom on average, and a compound carries its elements' errors in proportion.", "A label such as O1 counts that element's sites, in the structure's order.", "The formation energy is relative to bcc K, hcp Hf, trigonal Te and O₂ molecules.", "Our list of phases has no other structure of this formula, so none was compared.", "The gap in r²SCAN is typically 20 to 30% too narrow, by our tests."], "structure": {"cell": {"a": 7.213, "c": 17.996}, "sites": [["K", "6c", 0, 0, 0.3717], ["Hf", "3a", 0, 0, 0], ["Te", "9d", 0.5, 0, 0.5], ["O", "18h", 0.1318, 0.8682, 0.1883], ["O", "18h", 0.1352, 0.8648, 0.9349]], "relaxed_in": "r²SCAN", "before_relaxation": {"source": "a calculated one from the Alexandria database", "space_group": "R-3m", "cell": {"a": 7.301, "c": 18.147}, "sites": [["K", "6c", 0, 0, 0.3716], ["Hf", "3a", 0, 0, 0], ["Te", "9d", 0.5, 0, 0.5], ["O", "18h", 0.1328, 0.8672, 0.1899], ["O", "18h", 0.1342, 0.8658, 0.9354]]}}, "values": {"formation_energy_eV_per_atom": -1.757, "energy_above_hull_meV_per_atom": 0, "cohesive_energy_eV_per_atom": 4.48, "band_gap_eV": 2.42, "gap_is_direct": false, "least_direct_gap_eV": 2.89, "density_g_per_cm3": 5.11, "volume_Å3_per_atom": 15.02, "magnetic_order": "none", "formation_energy_with_spin_orbit_eV_per_atom": -1.744, "band_gap_with_spin_orbit_eV": 2.43, "least_direct_gap_with_spin_orbit_eV": 2.9, "dimensions_of_bonding": 3, "is_polar": false, "nearest_neighbours_Å": {"Te–O": 1.87, "Hf–O": 2.05, "K–O": 3.1}, "neighbours": {"K": "18 O (6 at 3.10 to 3.17 and 12 at 3.66 to 3.69 Å)", "Hf": "6 O at 2.05 Å [HfO₆ octahedron]", "Te": "6 O (2 at 1.87 and 4 at 1.94 Å) [TeO₆ octahedron, angles 85 to 95°]", "O1": "2 Te at 1.94 Å (137° apart) and 1 K at 3.17 Å", "O2": "1 Te at 1.87 Å, 1 Hf at 2.05 Å (Te–O–Hf 137°) and 3 K (1 at 3.10 and 2 at 3.66 Å)"}, "lowest_mixture_of_other_formulas": [{"formula": "KTe2O6", "space_group": "C2/m", "share_of_atoms": 0.5, "formation_energy_eV_per_atom": -1.263, "structure_is_from": "the Materials Project"}, {"formula": "K2HfTeO6", "space_group": "Fm-3m", "share_of_atoms": 0.278, "formation_energy_eV_per_atom": -2.285, "structure_is_from": "OQMD"}, {"formula": "HfTeO5", "space_group": "C2/c", "share_of_atoms": 0.194, "formation_energy_eV_per_atom": -2.186, "structure_is_from": "Alexandria"}, {"formula": "O2", "space_group": "C2/m", "share_of_atoms": 0.028, "formation_energy_eV_per_atom": -0.028, "structure_is_from": "the Materials Project"}], "energy_above_that_mixture_meV_per_atom": -64}, "notes_on_the_results": {"notes": ["Through its 6 O, Hf shares corners with 6 Te. Through its 6 O, Te shares corners with 2 Hf and 4 Te (Te–O–Te 137°). That count leaves out K.", "The relaxed crystal is itself among the listed phases, one from Alexandria.", "No moments survive from a start with parallel spins.", "The band gap is indirect, from a point near k = (0.2, 0, 1.4) to Γ. The least direct gap lies at Γ. Here k is in the reciprocal axes of the conventional cell."]}, "run_times": {"relaxation_and_ground_state": ["The learned potential PET-MAD, first guess at the structure, which DFT may not use (18 atoms): 11 s on 4 vCPUs (AMD EPYC).", "Our DFT code, r²SCAN single point, 3 runs (18 atoms): from 9 s (3×3×3 k-mesh) to 19 s (50 k-points, spin-polarised) on 4 vCPUs (Intel Xeon), summing to 40 s.", "Our DFT code, r²SCAN relaxation (18 atoms, 50 k-points, 6 steps): 23 s on 4 vCPUs (Intel Xeon).", "Our DFT code, r²SCAN single point with band energies, 3 runs (18 atoms, 50 k-points): from 11 s (bands at 8 k-points) to 18 s (bands at 25 k-points) on 4 vCPUs (Intel Xeon), summing to 47 s.", "Our DFT code, r²SCAN+SOC single point with band energies (18 atoms, 3×3×3 k-mesh, bands at 9 k-points): 7 s on 16 vCPUs (AMD EPYC).", "Together these used 9.9 vCPU-minutes."]}}